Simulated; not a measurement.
{"reaction": "YF3 → YF2 + F", "what": "Loss of F from yttrium trifluoride as a radical, in the gas", "about": "Each species is calculated as one uncharged molecule in vacuum, in its lowest form found, whatever its form in a real solid, liquid or vapour. Molecules are chosen to fill series, and some have never been made.", "series": ["Loss of F from MF3 as a radical, in the gas", "Loss of X from YX3 as a radical, in the gas", "Loss of F from YFZ2 as a radical, in the gas", "Loss of F from YFₙ as a radical, in the gas"], "method": {"program": "The DFT code, in Gaussian basis sets, with all electrons and scalar relativity (X2C).", "structures": "Shapes, conformers and spins were searched with the learned potential OrbMol-v2. The lowest few of each spin were then relaxed in PBE0-D3(BJ), which also gave the harmonic vibrations. That used x2c-TZVPPall on C and H, and the energies' basis on other atoms.", "energies": "Single points on those structures, each with a search for lower electronic states, in x2c-TZVPPall (quadruple zeta from K on) with added diffuse functions, and with no counterpoise correction. Open shells are unrestricted, and so is a singlet where that lowers it. Each species has the spin that is lowest in ωB97M-V, which is the main method. ωB97M(2) is a double hybrid. Its second-order term can fail badly for a partly filled d shell, above all in the first row.", "CCSD(T)": "On restricted Hartree–Fock orbitals, in x2c-TZVPPall, plus MP2's change on going to x2c-QZVPPall with added diffuse functions. Hf to Hg instead have cc-pwCVTZ-PP and cc-pwCVQZ-PP, with core potentials. The valence is correlated, with any shells just under it, and the rest is frozen. It isn't extrapolated to a complete basis.", "thermal_terms": "An ideal gas at 1 bar, of rigid rotors with PBE0-D3(BJ)'s unscaled harmonic vibrations. The entropy of modes under about 100 cm⁻¹ is damped by Grimme's formula. Only one conformer counts, so entropies and free energies of floppy molecules are rough. All the methods share these terms, and the spin–orbit shift.", "charges_and_bond_orders": "Intrinsic charges and spin populations come from the DFT code's own form of intrinsic atomic orbitals, and bond orders are Wiberg–Mayer indices in similar orbitals.", "spin_orbit_coupling": "Its shift is that of self-consistent two-component PBE0, in a triple-zeta basis with spin–orbit core potentials on heavy atoms. A light degenerate radical has its first-order lowering instead, and a free F, Cl or Br atom has its hydride's shift plus that lowering (an atom's from the DFT code's built-in PBE atom)."}, "check_against_measurements": "This reaction counts as unchecked, as the check had too few cases like it. On 30 measured transition metals' bond enthalpies (nearly all to F, Cl or methyl, and none of them to Zr or Hf), ωB97M-V is off by a mean of 18 kJ/mol (4.8%), and passes the marks that were set beforehand.", "check_of_the_search": "Of 139 random reactions that were searched again, with 2.5 times the effort and other random starts, 0 of 263 species and 2 of 32 saddles came out over 4 kJ/mol lower. The largest fall in a barrier was 41 kJ/mol (13%). The reaction enthalpies moved by a mean of 0.1 kJ/mol (0.04%). That leaves out 1 whose repeat hadn't ended.", "products_less_reactants": {"enthalpy_at_298_K_kJ_per_mol": {"ωB97M-V": 652.4, "PBE0-D3(BJ)": 631.8, "r²SCAN-D4": 643.2, "ωB97M(2)": 637.1, "CCSD(T)": 644.9}, "agreement": "The 5 values agree on its sign. They span 21 kJ/mol, or 3% of ωB97M-V's.", "its_parts_kJ_per_mol": {"ωB97M-V electronic energy": 656.4, "spin–orbit shift": -1.7, "PBE0-D3(BJ) zero-point energy": -4.4, "heating to 298 K": 2.1}, "PBE0-D3(BJ)_entropy_at_298_K_J_per_mol_K": 135, "ωB97M-V_Gibbs_energy_at_1_bar_kJ_per_mol": {"298 K": 612, "500 K": 584, "700 K": 555}, "D3(BJ)_dispersion's_part_of_PBE0's_value_kJ_per_mol": 0.7}, "the_broken_bond_in_PBE0-D3(BJ)": {"ligand": "F", "distances_Å": {"Y–F": 1.991}, "bond_order": 0.75, "relaxed_force_constant_N_per_m": 302, "ligand's_intrinsic_charge_e": -0.58, "ligand's_Bader_charge_e": -0.78, "electronic_energy_to_part_the_unrelaxed_fragments_kJ_per_mol": 637, "their_relaxation_afterwards_kJ_per_mol": {"the rest": -2, "the ligand": 0}}, "ceilings_on_the_rate": {"method": "A rough ceiling, as no path was searched: the equilibrium constant, times the rate at which the two products would rejoin if every collision of hard spheres 5 Å across did so, and at most kT/h. A barrier to rejoining, a change of spin or the need to line up makes the real rate lower, perhaps by powers of ten. It's the forward rate alone, in the high-pressure limit, so a small molecule at a reactor's pressure can be far slower, and a surface far faster. The rates aren't checked against measurements, and an error of 10 kJ/mol changes one 8-fold at 300 °C. The methods share their entropies, whose error can be tenfold too, and isn't in the spread.", "200 °C": {"log10_of_the_rate_per_s": {"ωB97M-V": -54.9, "PBE0-D3(BJ)": -52.6, "r²SCAN-D4": -53.9, "ωB97M(2)": -53.2, "CCSD(T)": -54.1}, "spread_across_methods_in_powers_of_ten": 2.3, "in_ωB97M-V": {"set_by": "the products' parting", "ΔH_kJ_per_mol": 652, "log10_of_the_prefactor_of_exp(−ΔH/RT)_per_s": 17.1}}, "300 °C": {"log10_of_the_rate_per_s": {"ωB97M-V": -42.3, "PBE0-D3(BJ)": -40.5, "r²SCAN-D4": -41.5, "ωB97M(2)": -40.9, "CCSD(T)": -41.7}, "spread_across_methods_in_powers_of_ten": 1.9, "in_ωB97M-V": {"set_by": "the products' parting", "ΔH_kJ_per_mol": 652, "log10_of_the_prefactor_of_exp(−ΔH/RT)_per_s": 17.1}}, "400 °C": {"log10_of_the_rate_per_s": {"ωB97M-V": -33.5, "PBE0-D3(BJ)": -31.9, "r²SCAN-D4": -32.8, "ωB97M(2)": -32.3, "CCSD(T)": -32.9}, "spread_across_methods_in_powers_of_ten": 1.6, "in_ωB97M-V": {"set_by": "the products' parting", "ΔH_kJ_per_mol": 652, "log10_of_the_prefactor_of_exp(−ΔH/RT)_per_s": 17.1}}}, "species": [{"species": "YF3", "name": "yttrium trifluoride", "formula": "F3Y", "spin": "singlet", "starts_relaxed": {"by the learned potential": 16, "by DFT, until clearly higher": 3}, "in_PBE0-D3(BJ)": {"bonds_to_the_centre": [{"ligand": "F", "count": 3, "distances_Å": {"Y–F": 1.991}, "bond_order": 0.75, "relaxed_force_constant_N_per_m": 302, "ligand's_intrinsic_charge_e": -0.58}], "angles_degrees": {"F–Y–F": [120]}, "centre's_charge_e": {"intrinsic": 1.73, "Bader": 2.34}, "dipole_moment_D": 0.0, "highest_filled_level_eV": -10.54, "orbital_gap_eV": 8.27, "zero_point_energy_kJ_per_mol": 12.4, "entropy_at_298_K_J_per_mol_K": 311, "strongest_harmonic_infrared_bands_[cm⁻¹,km/mol]": [[144, 35], [589, 480]], "atoms_Å": "Y 0.000 0.000 0.000; F 0.958 -1.165 -1.299; F 0.022 1.977 -0.232; F -0.980 -0.812 1.531"}}, {"species": "YF2", "name": "yttrium difluoride", "formula": "F2Y", "spin": "doublet", "⟨S²⟩_in_ωB97M-V": 0.75, "starts_relaxed": {"by the learned potential": 8, "by DFT, until clearly higher": 3}, "in_PBE0-D3(BJ)": {"bonds_to_the_centre": [{"ligand": "F", "count": 2, "distances_Å": {"Y–F": 1.958}, "bond_order": 0.84, "relaxed_force_constant_N_per_m": 328, "ligand's_intrinsic_charge_e": -0.54}], "angles_degrees": {"F–Y–F": [116]}, "centre's_charge_e": {"intrinsic": 1.07, "Bader": 1.56}, "centre's_intrinsic_spin_population": 1.0, "dipole_moment_D": 2.72, "highest_filled_level_eV": -4.76, "orbital_gap_eV": 2.53, "zero_point_energy_kJ_per_mol": 8.0, "entropy_at_298_K_J_per_mol_K": 287, "strongest_harmonic_infrared_bands_[cm⁻¹,km/mol]": [[130, 13], [599, 144], [608, 74]], "atoms_Å": "Y 0.000 0.000 0.000; F -1.827 -0.524 0.469; F 0.956 -1.224 -1.192"}}, {"species": "F", "name": "fluorine atom", "formula": "F", "smiles": "[F]", "spin": "doublet", "⟨S²⟩_in_ωB97M-V": 0.752}], "run_times": ["search over shapes, conformers and spins, with the learned potential OrbMol-v2, 2 runs (3 to 4 atoms): 7 to 17 s each on 4 vCPUs (AMD EPYC).", "PBE0-D3(BJ) relaxations and vibrations, in the DFT code, 3 runs (1 to 4 atoms): 4 to 149 s each on 4 vCPUs (AMD EPYC).", "single points in four functionals, with PBE0's charges and bond orders, in the DFT code, 3 runs (1 to 4 atoms): 3 to 107 s each on 4 vCPUs (AMD EPYC, Intel Xeon).", "PBE0 single points without and with spin–orbit coupling, in the DFT code, 3 runs (2 to 4 atoms): 3 to 28 s each on 4 vCPUs (AMD EPYC).", "CCSD(T) in a triple-zeta basis, and MP2 in a quadruple-zeta one, in the DFT code (4 atoms): 21 s on 8 vCPUs (AMD EPYC).", "CCSD(T) in a triple-zeta basis, and MP2 in a quadruple-zeta one, in the DFT code, 2 runs (1 to 3 atoms): 4 to 27 s each on 4 vCPUs (AMD EPYC).", "PBE0-D3(BJ) single points of the two unrelaxed fragments, in the DFT code (3 atoms): 10 s on 4 vCPUs (AMD EPYC)."]}